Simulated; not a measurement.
{"formula": "Ag5F8", "space_group": "C2/m", "property": "lattice thermal conductivity", "of": {"temperature_K": 300}, "method": {"name": "harmonic phonons by finite displacements in r²SCAN", "program": "Our DFT code for the forces and phonopy 4.13 for the interpolation, with our own scripts for the force constants and sums", "known_error": "In our tests of r²SCAN, 11 of 136 crystals with a measured structure had an imaginary mode, and in 7 crystals whose lowest mode was at 20i to 73i cm⁻¹, VASP's lay within 9 cm⁻¹ of it."}, "notes": ["The electrons are smeared by 0.15 eV, which weakens any anomaly that comes from the Fermi surface.", "The k-points can move a metal's low modes far: in our tests a denser mesh raised one by half in one metal, and made a large imaginary one real in another.", "The spectrum is that of this magnetic state, and weak moments that the real metal lacks could hide an instability.", "Wavevectors q are in the reciprocal axes of the conventional cell.", "The remaining notes are on the crystal's structure and ground state.", "Without a U, r²SCAN can turn an insulating oxide or halide with moments into a metal.", "r²SCAN can give a metal moments that are too large, or that the real one lacks, and can choose the wrong order."], "caution": "Some of these results are doubtful; see the notes after them.", "values": {"conductivity_W_per_m_K": null}, "structure": {"cell": {"a": 9.536, "b": 7.139, "c": 7.922, "beta": 132.01}, "sites": [["Ag", "2a", 0, 0, 0], ["Ag", "4h", 0, 0.2364, 0.5], ["Ag", "4i", 0.4184, 0, 0.0947], ["F", "4i", 0.205, 0, 0.6801], ["F", "4i", 0.3366, 0, 0.3155], ["F", "8j", 0.0498, 0.2052, 0.8643]], "relaxed_in": "r²SCAN", "starting_structure": "a calculated one from the Alexandria database"}, "ground_state": {"method": "r²SCAN", "program": "our DFT code", "energy_above_hull_meV_per_atom": 55, "magnetic_order": "ferrimagnetic", "kind_of_order_is_decided_in_this_method": false}, "notes_on_the_results": {"notes": ["No conductivity was calculated, since the Boltzmann equation needs every phonon to be real.", "The imaginary modes weren't calculated again with more k-points, although too few can make one where the bands are steep.", "There are imaginary modes at 4 of the 6 wavevectors that were calculated. The lowest calculated mode is 144i cm⁻¹ at q = (1, 0, 1/2). It has 99% of its kinetic energy on F, and moves the atoms mostly along b. F moves furthest. So in r²SCAN the crystal would distort at 0 K, but that functional can invent such a mode in a magnetic metal. In our test it gave a stable ferromagnet (hcp Co) a mode of about 250i cm⁻¹ in two codes, where PBEsol has a real one at 266 cm⁻¹.", "The remaining notes are on the crystal's structure and ground state.", "The crystal's relaxation moved far from the starting structure.", "Started from a learned potential's guess instead, DFT relaxes the crystal into another form, with space group C2/m and 14.94 Å³ per atom, which is 21 meV per atom lower, and which the energy above the hull doesn't count.", "The magnetic order is undecided, since the lowest states are too close to rank with confidence."]}, "run_times": {"this_property": ["Our DFT code, r²SCAN single point, 106 runs (spin-polarised): from 23 s (13 atoms, 256 k-points) to 2.5 min (26 atoms, 128 k-points) on 16 vCPUs (AMD EPYC), summing to 2.7 h.", "phonopy, phonon spectrum and thermal properties from given force constants (13 atoms): 2 s on 4 vCPUs (AMD EPYC).", "phonopy, phonon density of states from given force constants (13 atoms): 1 s on 4 vCPUs (AMD EPYC).", "Together these used 44 vCPU-hours."]}}